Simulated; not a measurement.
{"formula": "Ba4Ag4Si2Te9", "space_group": "Pbam", "property": "vacancy", "of": {"defect": "Ag vacancy", "site": ["Ag", "4g", 0.2333, 0.1212, 0], "charge": 0}, "method": {"name": "r²SCAN+rVV10 supercell, relaxed in a fixed cell", "program": "dft", "known_error": "In 25 pure metals the vacancy's energy was 0.3 eV from the measured one on average and up to 1.1 eV off, and five vacancies other than O's in compounds with a gap were 0.2 to 1.1 eV too low; no alloy or metallic compound was checked, and of magnetic compounds only two oxides, whose O vacancies were 0.3 and 0.9 eV too high."}, "notes": ["It is in a supercell of 76 atoms that repeats every 13.4 Å.", "In the compound the chemical potential of Ag is at most its element's, and wherever it is lower, the vacancy costs less by as much.", "This functional tends to spread holes that may really be localised, with a distortion and a deep level, and no starting structure was made to localise a single one.", "Only the neutral defect was calculated, though in a crystal with a gap a charged one may cost less.", "An element's sites are numbered in the order in which the structure lists them.", "The values leave out spin–orbit coupling.", "The remaining notes are on the crystal's structure and ground state.", "r²SCAN+rVV10 puts Cu's and Ag's filled d levels too high, so such a compound's gap is typically 0.6 to 1.1 eV too narrow, and can close."], "caution": "Some of these results are doubtful; see the notes after them.", "values": {"formation_energy_with_its_atom_put_in_its_element_eV": 0.05, "the_same_with_no_atom_moved_eV": 0.14, "element_as": "fcc Ag (space group Fm-3m)", "change_of_net_moment_muB": null}, "structure": {"cell": {"a": 8.658, "b": 13.598, "c": 10.249}, "sites": [["Ag", "4e", 0, 0, 0.1386], ["Ag", "4g", 0.2333, 0.1212, 0], ["Ba", "8i", 0.1186, 0.3246, 0.2407], ["Si", "4h", 0.078, 0.07, 0.5], ["Te", "2c", 0, 0.5, 0], ["Te", "4g", 0.0835, 0.8129, 0], ["Te", "4h", 0.0979, 0.785, 0.5], ["Te", "8i", 0.2448, 0.0632, 0.298]], "relaxed_in": "r²SCAN+rVV10", "starting_structure": "a calculated one from the Open Quantum Materials Database"}, "ground_state": {"method": "r²SCAN+rVV10", "program": "dft", "energy_above_hull_meV_per_atom": 0, "magnetic_order": "none"}, "notes_on_the_results": {"notes": ["Of the sites that DFT relaxed, the cheapest is Ag2.", "Relaxing moves the nearest atoms: 5 Te by between 0.09 Å inwards and 0.05 Å outwards; 2 Ag by 0.02 Å inwards.", "It has no moment in this cell, where both spins share an odd number of electrons equally, though a lone vacancy would have at least one unpaired. The crystal's gap in r²SCAN+rVV10 is 0.62 eV, and the vacancy leaves 1.0 holes in the valence band or near it. Electrons or holes crowd the band of so small a cell, and an estimate of that, 0.26 eV, has been taken off the energy. Even so, the vacancy's energy can lie 0.5 eV from a lone one's.", "A learned potential (PET-OMat) gave DFT its first guesses, and found no other low minimum by pushing the atoms around this vacancy. Also relaxed: Ag1, 0.38 eV higher (its largest move is Ag's 0.34 Å)."]}, "run_times": {"this_property": ["The learned potential PET-OMat, relaxations of a supercell with a vacancy (75 atoms, 2 defect positions): 38 s on 16 vCPUs (Intel Xeon).", "r²SCAN+rVV10 relaxation in a fixed cell, 4 runs (4 k-points): from 29 s (76 atoms, 5 steps) to 68 s (75 atoms, 7 steps) on 16 vCPUs (AMD EPYC), summing to 3.0 min.", "r²SCAN+rVV10 single point, 10 runs: from 21 s (75 atoms, 4 k-points) to 1.8 min (75 atoms, 3×3×3 k-mesh) on 16 vCPUs, summing to 8.2 min.", "r²SCAN+rVV10 single point (38 atoms, 8 k-points): 25 s on 4 vCPUs (AMD EPYC).", "Together these used 3.2 vCPU-hours.", "Its runs, timed or not, include those on the perfect crystal, but not any shared ones behind its element's energy."]}}